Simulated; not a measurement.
{"formula": "Ag2CuAlF6", "space_group": "C2/m", "property": "band gap", "method": {"name": "HSE06, without phonons or spin–orbit coupling, but for the values that name the coupling", "program": "dft", "known_error": "In our tests on 80 compounds of Cu or Ag, HSE06 missed the measured gap by 0.35 eV on average, and was usually too narrow."}, "notes": ["HSE06's band edges were sought on its k-mesh, at points where the ground state's bands lie at or near their edges, and where its own levels pointed to a narrower gap. So a place that symmetry doesn't fix is usually taken from those bands, and is only rough.", "Coordinates of k are in the reciprocal axes of the conventional cell."], "structure": {"cell": {"a": 6.694, "b": 8.421, "c": 4.959, "beta": 110.58}, "sites": [["Ag", "4g", 0, 0.1659, 0], ["Cu", "2c", 0, 0, 0.5], ["Al", "2d", 0, 0.5, 0.5], ["F", "4i", 0.2905, 0, 0.6628], ["F", "8j", 0.143, 0.3484, 0.7457]], "relaxed_in": "r²SCAN", "starting_structure": "a calculated one from the Alexandria database"}, "values": {"band_gap_eV": 3.03, "gap_type": "indirect", "valence_top_at": "near k = (0.21, 1, −0.3)", "conduction_bottom_at": "Γ", "least_direct_gap_eV": 3.07, "least_direct_gap_at": "Γ", "band_gap_with_spin_orbit_eV": 3.01}, "ground_state": {"method": "r²SCAN", "program": "dft", "energy_above_hull_meV_per_atom": 95, "band_gap_eV": 1.78, "magnetic_order": "none"}, "notes_on_the_results": {"notes": ["The gap with spin–orbit coupling is HSE06's, less the 0.02 eV that the coupling takes from the gap in r²SCAN on this structure."]}, "run_times": {"this_property": ["HSE06 single point with band energies (10 atoms, 80 k-points, bands at 5 k-points): 17 s on 16 vCPUs (AMD EPYC).", "r²SCAN+SOC single point with band energies (10 atoms, 80 k-points, with a search for the band edges over many further k-points): 10 s on 16 vCPUs (AMD EPYC).", "Together these used 7.2 vCPU-minutes.", "Of these, the runs added for a study of the band edges with spin–orbit coupling (methods run: r²SCAN+SOC) used 2.7 vCPU-minutes.", "A calculation may also rest on runs that weren't added for it."]}}